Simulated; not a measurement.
{"formula": "YRh4ZnIn2", "space_group": "P4/mmm", "property": "surface energy and work function", "of": {"face": "(1 0 1)", "termination": "half a plane of YZn, with Rh at 0.86 Å beneath it as cut"}, "method": {"name": "r²SCAN on a slab", "program": "dft", "known_error": "In our r²SCAN tests, work functions were 0.2 eV too low on average and up to 0.7 (37 faces of 16 crystals), and five elements' mean surface energies within 21% of measurement; compounds' are untested."}, "notes": ["The surface stress is rough: in our test on one face of a metal, it went from 0.8 to 1.9 N/m with the mesh and the thickness.", "The cut leaves half of one plane on each side, and a face that ends in a whole plane can have very different values.", "The slab is bare and stoichiometric. A learned potential (PET-OMat) chose its cut and starting positions, from which r²SCAN relaxed it. A reconstruction may have been missed, and no other thickness was tried."], "values": {"surface_energy_J_per_m2": 1.79, "work_function_eV": 3.39, "tensile_surface_stress_averaged_over_directions_N_per_m": 1.1, "outer_atoms_move_out_from_slab_middle_A": {"Zn": -0.35, "Y": -0.06}}, "structure": {"cell": {"a": 4.506, "c": 6.458}, "sites": [["Y", "1a", 0, 0, 0], ["Rh", "4i", 0, 0.5, 0.2682], ["Zn", "1d", 0.5, 0.5, 0.5], ["In", "1b", 0, 0, 0.5], ["In", "1c", 0.5, 0.5, 0]], "relaxed_in": "r²SCAN", "starting_structure": "a calculated one from the Open Quantum Materials Database", "slab": {"atoms": 48, "thickness_A": 11.1, "surface_cell": {"a": 7.87, "b": 9.01, "gamma": 90.0}}}, "ground_state": {"method": "r²SCAN", "program": "dft", "energy_above_hull_meV_per_atom": 0, "magnetic_order": "none"}, "notes_on_the_results": {"notes": ["The cut breaks 14.1 Rh–Rh (2.99 to 3.19 Å), 11.3 Rh–In (2.71 to 2.84 Å), 11.3 Rh–Zn (2.71 Å), 11.3 Y–Rh (2.84 Å), 8.5 Y–In (3.19 to 3.23 Å) and 8.5 Zn–In (3.19 to 3.23 Å) bonds per nm², for the two new faces together.", "Another cut of this face gives 1.83 J/m², as the mean of its two sides."]}, "run_times": {"this_property": ["The learned potential PET-OMat, first guess at the structure, which DFT may not use (8 atoms): 10 s on 4 vCPUs (AMD EPYC).", "The learned potential PET-OMat, screening and relaxations of candidate slabs, 3 runs (at most 112 atoms): from 34 s (1 face) to 2.7 min (13 faces) on 16 vCPUs (AMD EPYC), summing to 4.0 min.", "r²SCAN relaxation in a fixed cell, 6 runs (cell with vacuum): from 26 s (24 atoms, 48 k-points, 4 steps) to 71 s (48 atoms, 20 k-points, 5 steps) on 16 vCPUs, summing to 4.2 min.", "r²SCAN single point, 8 runs: from 16 s (16 atoms, 891 k-points) to 2.5 min (48 atoms, 42 k-points, cell with vacuum) on 16 vCPUs, summing to 6.6 min.", "r²SCAN single point, 4 runs: from 32 s (8 atoms, 1,620 k-points) to 79 s (8 atoms, 1,512 k-points) on 4 vCPUs (Intel Xeon), summing to 3.1 min.", "Together these used 4.2 vCPU-hours.", "These runs were for 6 cuts of its faces together."]}}